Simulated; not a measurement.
{"material": "amorphous Sn₆₆Ga₃₄ oxide", "nominal_atomic_percent": {"Ga": 12.01, "O": 64.66, "Sn": 23.32}, "how_its_cells_were_made": "The learned potential PET-MAD-S 1.6 cooled 6 melts of about 100 atoms (starting temperature 3300 to 3900 K) at 73 to 86 K/ps, with its pressure corrected to DFT's, to 45% of their starting temperature, and then to 300 K in a few ps. VASP, in r²SCAN+rVV10 without spin, then relaxed each glass's atoms and volume at 0 K. Springs kept the hot anions from pairing. So fast a quench leaves more disorder than a real glass has, and the composition may really crystallise or unmix.", "cell": "Number 4 of 6. One cell's values scatter about the glass's.", "atoms_in_the_cell": {"Ga": 12, "O": 64, "Sn": 23}, "structure": {"method": "A learned potential's quench, last relaxed in r²SCAN+rVV10 by our DFT code.", "cubic_cell_side_angstrom": 10.656, "positions_angstrom": {"Ga": [[0.46, 4.97, 2.34], [8.88, 9.71, 6.91], [9.22, 5.0, 7.62], [3.84, 9.12, 6.33], [0.12, 8.39, 1.21], [4.57, 1.71, 4.29], [7.88, 4.63, 4.67], [1.02, 0.8, 6.45], [2.95, 8.64, 0.16], [10.0, 10.57, 10.11], [1.55, 3.45, 4.37], [1.11, 8.81, 8.58]], "O": [[4.4, 7.71, 7.54], [6.68, 4.91, 3.13], [5.41, 1.9, 2.64], [1.17, 5.25, 4.06], [0.07, 1.76, 0.17], [4.75, 8.5, 3.26], [6.5, 2.52, 8.26], [1.11, 1.49, 8.2], [1.76, 4.98, 8.95], [9.61, 6.28, 8.97], [10.6, 6.6, 1.48], [10.28, 9.81, 8.32], [4.89, 0.13, 8.06], [8.1, 2.93, 1.58], [10.49, 7.86, 5.14], [7.74, 4.31, 10.18], [6.81, 0.75, 4.65], [8.12, 2.81, 4.46], [6.16, 1.29, 0.14], [2.18, 8.36, 1.87], [6.71, 9.08, 9.92], [10.07, 0.14, 5.92], [7.66, 0.42, 7.27], [2.88, 0.77, 2.25], [1.84, 4.94, 0.95], [3.23, 1.79, 10.27], [7.92, 6.35, 5.56], [6.89, 6.13, 8.52], [1.18, 10.6, 3.77], [9.33, 8.85, 10.6], [5.28, 6.82, 1.4], [0.11, 5.11, 6.61], [3.54, 6.92, 10.14], [4.46, 9.64, 0.77], [6.89, 10.16, 2.32], [9.95, 3.55, 8.61], [4.18, 10.59, 4.61], [9.45, 0.86, 2.81], [5.33, 5.79, 5.44], [1.65, 7.49, 7.46], [0.6, 10.16, 0.85], [0.8, 3.03, 2.76], [7.72, 6.89, 0.73], [9.17, 5.39, 3.3], [2.51, 10.41, 6.81], [8.3, 9.21, 5.0], [0.82, 2.56, 5.8], [7.94, 4.09, 6.61], [2.69, 5.38, 6.37], [2.51, 9.73, 9.36], [5.52, 2.71, 5.61], [9.66, 8.63, 2.74], [3.72, 5.39, 2.96], [4.94, 4.19, 0.16], [3.32, 3.09, 4.55], [1.08, 7.75, 10.14], [9.92, 4.45, 0.74], [3.12, 2.82, 7.4], [4.67, 4.94, 7.94], [5.7, 8.77, 5.88], [7.96, 8.26, 7.59], [7.01, 7.66, 3.32], [2.71, 8.2, 5.02], [8.51, 0.98, 9.75]], "Sn": [[9.12, 2.81, 10.37], [4.43, 1.08, 0.99], [3.15, 6.32, 8.24], [0.47, 5.8, 10.3], [0.84, 1.19, 1.95], [2.91, 9.47, 3.38], [6.04, 4.24, 9.19], [8.16, 7.61, 9.52], [7.49, 1.57, 2.86], [1.3, 6.63, 5.59], [3.11, 0.93, 8.51], [5.3, 6.43, 3.46], [4.19, 4.08, 6.14], [6.32, 7.08, 6.81], [1.15, 3.51, 7.64], [9.94, 10.06, 4.08], [3.74, 5.51, 0.98], [6.32, 9.53, 4.19], [8.88, 7.31, 4.06], [7.31, 2.14, 6.29], [6.21, 8.58, 1.18], [7.96, 5.02, 1.51], [6.59, 0.47, 9.07]]}}, "density": {"method": "The volume that VASP's r²SCAN+rVV10 gave after the learned potential's quench.", "known_error": "It was 4% from the measured density (root mean square) in 45 oxide glasses and dense films.", "g_per_cm3": 6.3}, "thermal_conductivity": {"method": "Calculated by the harmonic theory of Allen and Feldman, in r²SCAN+rVV10 without spin, by our plane-wave PAW DFT code. That relaxed the cell's atoms again at its volume, to 0.003 eV/Å, and found its force constants by perturbation theory, at 500 eV and Γ. They were interpolated to 4×4×4 wavevectors, with the long-ranged forces of the Born charges. A mode's diffusivity sums its couplings to the others by the heat flux, and we gave that sum's delta function a Gaussian's standard deviation of 1.1 meV, which is four spacings of the lower half of the modes. The modes have Bose–Einstein statistics, and the structure is frozen at every temperature. Anharmonicity, the long free paths of sound waves, any electrons' heat and a film's interfaces are left out.", "known_error": "It usually reads low, and it failed its check on films. For about 55 bulk oxide glasses at room temperature, it gave a median 0.8 of the measured value, and 0.65 to 1.1 for eight in ten. About a quarter of those were measured as diffusivities, which we multiplied by our own heat capacities. For 19 oxide and nitride films the median was 0.8 too, but that range was 0.5 to 1.6, and it predicted the changes between one laboratory's films no better than assuming none. In–Zn and In–Ga–Zn oxides read 0.45 to 0.75, and no oxide of Hf or Zr could be checked. Other temperatures are nearly unchecked, and the cold values can be much lower still, as Si₃N₄'s was at 100 K.", "at_300_k_w_per_m_k": 0.865, "along_x_y_and_z_at_300_k_w_per_m_k": [0.851, 0.856, 0.888], "by_temperature_w_per_m_k": {"100 K": 0.455, "150 K": 0.618, "200 K": 0.73, "250 K": 0.809, "300 K": 0.865, "400 K": 0.935, "500 K": 0.973, "600 K": 0.996}}, "dielectric_response": {"method": "Perturbation theory in r²SCAN+rVV10 by our DFT code, on a shifted 2×2×2 mesh, with the ions' part from the harmonic modes at Γ. One soft mode can dominate that part in a cell.", "known_error": "These weren't themselves checked against measurements. In 356 oxide cells both constants were a median 2% above those of a method in VASP, whose static constant erred by about 25% against measured oxides. That one was 1.6 to 1.8 times too high for five of nine films with much La or Zr, and only 0.4 to 0.6 of the four highest measured constants, those of Nb₂O₅, SrTa₂O₆, LaLuO₃ and a bismuth borate.", "electronic_dielectric_constant": 4.13, "static_dielectric_constant": 15.0, "mean_born_charges_e": {"Ga": 3.13, "O": -2.07, "Sn": 4.12}}, "run_times": ["r²SCAN+rVV10 relaxation, perturbation theory with a field and Allen–Feldman sums in our DFT code (99 atoms): 730 s on 16 vCPUs (AMD EPYC)."]}